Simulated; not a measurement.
{"formula": "MnIr8", "space_group": "I4/mmm", "property": "surface energy and work function", "of": {"face": "(3 0 1)", "termination": "MnIr8, with MnIr8 at 2.21 Å beneath it as cut"}, "method": {"name": "r²SCAN on a slab", "program": "dft", "known_error": "In our r²SCAN tests on four faces of Fe and Ni, work functions were 0.25 to 1.0 eV too low, and Fe's mean surface energy matched measurement; other magnets' are untested."}, "notes": ["The slab was started in the crystal's magnetic order, and no other was tried at the face.", "The surface stress is rough: in our test on one face of a metal, it went from 0.8 to 1.9 N/m with the mesh and the thickness.", "The moments are sizes, for each element's outermost atoms, however deep those lie. Each is within a sphere whose radius is about 0.4 of its atom's shortest bond, so a change in that bond at the face changes the value by that alone.", "The cut breaks 36.7 Ir–Ir (2.69 to 2.73 Å) and 10.5 Mn–Ir (2.70 to 2.71 Å) bonds per nm², for the two new faces together.", "The slab is bare and stoichiometric. A learned potential (PET-OMat) chose its cut and starting positions, from which r²SCAN relaxed it. A reconstruction may have been missed, and no other thickness was tried.", "The values leave out spin–orbit coupling.", "The remaining notes are on the crystal's structure and ground state.", "r²SCAN can give a metal moments that are too large, or that the real one lacks, and can choose the wrong order."], "structure": {"cell": {"a": 8.134, "c": 3.831}, "sites": [["Mn", "2a", 0, 0, 0], ["Ir", "8h", 0.3346, 0.3346, 0], ["Ir", "8i", 0.3329, 0, 0]], "relaxed_in": "r²SCAN", "starting_structure": "a calculated one from the Alexandria database", "slab": {"atoms": 45, "thickness_A": 11.1, "surface_cell": {"a": 8.13, "b": 8.13, "gamma": 60.0}}}, "values": {"surface_energy_J_per_m2": 2.44, "work_function_eV": 5.39, "tensile_surface_stress_averaged_over_directions_N_per_m": 3.9, "outer_atoms_move_out_from_slab_middle_A": {"Ir": -0.05, "Mn": 0.07}, "moment_within_spheres_of_topmost_atoms_μB": {"Ir": 0.2, "Mn": 3.93}, "their_moment_within_spheres_in_the_crystal_μB": {"Ir": 0.26, "Mn": 3.32}}, "ground_state": {"method": "r²SCAN", "program": "dft", "energy_above_hull_meV_per_atom": 26, "magnetic_order": "ferromagnetic"}, "run_times": {"this_property": ["The learned potential PET-OMat, first guess at the structure, which DFT may not use (9 atoms): 8 s on 4 vCPUs (Intel Xeon).", "The learned potential PET-OMat, screening and relaxations of candidate slabs, 3 runs (at most 96 atoms): from 28 s (1 face) to 2.3 min (12 faces) on 16 vCPUs, summing to 3.7 min.", "r²SCAN relaxation in a fixed cell, 4 runs (spin-polarised, cell with vacuum): from 53 s (18 atoms, 60 k-points, 5 steps) to 2.5 min (54 atoms, 25 k-points, 6 steps) on 16 vCPUs (AMD EPYC), summing to 6.1 min.", "r²SCAN single point, 7 runs (spin-polarised): from 58 s (18 atoms, 135 k-points, cell with vacuum) to 2.7 min (54 atoms, 56 k-points, cell with vacuum) on 16 vCPUs (AMD EPYC), summing to 11 min.", "r²SCAN single point (9 atoms, 1,470 k-points, spin-polarised): 3.4 min on 4 vCPUs (Intel Xeon 6975P-C).", "Together these used 5.8 vCPU-hours.", "These runs were for 4 cuts of its faces together."]}}